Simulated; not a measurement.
{"formula": "Sr2RhPdZn", "space_group": "Imm2", "property": "Bader charges", "method": {"name": "r²SCAN, with Bader's analysis of the density", "program": "our DFT code", "known_error": "In our tests on over 100 crystals, our DFT code's and VASP's mean charges of an element differed by 0.01 e in the median, and by about 0.3 e at most, in perchlorates, where our DFT code's match a calculation with all the electrons."}, "notes": ["A Bader charge is not an oxidation state: in a salt it's usually smaller, and in an alloy it also counts how the atoms share the space.", "Our own script averages the atoms' charges, and gives any maximum of the density on a bond between two like atoms of a non-metal or metalloid to those atoms.", "Electrons between the atoms, as in an electride, count as an atom's unless the density has a maximum there."], "values": {"mean_charges_e": {"Sr": 1.27, "Rh": -1.27, "Pd": -1.13, "Zn": -0.15}, "mean_basin_volumes_Å3": {"Sr": 19.8, "Rh": 28.2, "Pd": 27.5, "Zn": 20.7}}, "structure": {"cell": {"a": 4.283, "b": 9.24, "c": 5.865}, "sites": [["Sr", "4d", 0, 0.3032, 0], ["Rh", "2a", 0, 0, 0.2453], ["Pd", "2a", 0, 0, 0.7481], ["Zn", "2b", 0, 0.5, 0.513]], "relaxed_in": "r²SCAN", "starting_structure": "a calculated one from the Open Quantum Materials Database"}, "ground_state": {"method": "r²SCAN", "program": "our DFT code", "energy_above_hull_meV_per_atom": 0, "magnetic_order": "none"}, "run_times": {"this_property": ["Our DFT code, r²SCAN single point with Bader charges (5 atoms, 864 k-points): 31 s on 4 vCPUs (AMD EPYC)."]}}